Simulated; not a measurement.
{"material": "amorphous SiO₂/largely crystalline HfO₂ with an oxide layer of 50% La and 50% Zr, at 3.6×10¹⁴ cations/cm²", "family": "thinner and thicker dipole layers between amorphous silica and largely crystalline hafnia", "design": {"dopant": "La", "codopant": "Zr", "share": 50, "cations": 4}, "added_cations_1e14_per_cm2": {"La": 1.81, "Zr": 1.81}, "method": "Learned potentials made this structure. NEP89 quenched the two films, and PET-MAD relaxed them, and then, with every mass set to 25 u, melted the middle of the stack at 5000 K, held it at 3200 K for 4.5 ps, cooled it to 1400 K in 9 ps and then to 100 K, and relaxed it. r²SCAN at 500 eV (PAW, Γ point, dipole correction) then relaxed it for up to 12 steps, towards 0.12 eV/Å. Atoms tagged 0 stayed where the potentials put them, and those tagged 2 moved as one body. The undoped stacks' and crystalline oxides' values were calculated beforehand in the DFT code, with the same PAW files. A threshold shift is the vacuum step of a blank, which is the same stack with a layer of HfO₂, less this stack's. The blank's layer has as many cations as this one. What HSE06 adds to the blank is taken from a blank with eight. No cell was tested for whether bonds still join the silica to the hafnia.", "check_against_measurements": "At this dose the method failed its check. With La, Al and Y, mean shifts from the blank were 0.165 V off, where predicting no shift gives 0.166, though the three came out in the measured order. From the stack with no layer, which wasn't the check's zero, they were 0.05 V off. The measured values were interpolated or scaled from other doses, and the other elements and quantities are unchecked at this one. Measured with La alone, in other stacks: −55 mV for each 10¹⁴/cm² (Suarez-Segovia et al., IEEE Electron Device Letters), and −0.35 V from a cap of unknown dose (Sato et al., VLSI Symposium 2008). No measured shift was compared for Zr.", "limits": "There is no silicon channel, gate metal or fixed charge, and the layer was put at the interface by hand. The potentials have no explicit long-range electrostatics. PET-MAD's energies favour large dipoles more than r²SCAN's do, so it probably exaggerates differences between layers. The slab's free faces can set its gap. The melt's height is fixed by an assumed volume for each oxide, which the added thickness mostly repeats.", "note": "This is one small glass. Its step scatters from glass to glass by 0.6 to 1.2 V, depending on the layer, so only the mean of many is a prediction. A state's shares are as the DFT code divides it among the atoms, and another division would give other shares.", "zero_of_the_shifts": "The blank only adds HfO₂ to HfO₂, which should shift nothing, yet its vacuum step lies 0.21 ± 0.05 V from that of the stack with no layer, for an unknown cause. So the zero of these shifts is unsure by about that much, and those from the blank were mostly more negative than the measured ones.", "threshold_shift_of_all_cells_V": {"mean": -0.257, "standard_error": 0.071, "cells": 127, "mean_from_the_stack_with_no_layer": -0.046}, "r2SCAN": {"vacuum_step_hafnia_less_silica_eV": -1.648, "slab_gap_eV": 4.166, "highest_filled_state_shares": {"O": 0.95, "Si": 0.03, "Hf": 0.01, "La": 0.0, "Zr": 0.01}, "lowest_empty_state_shares": {"O": 0.4, "Si": 0.0, "Hf": 0.6, "La": 0.0, "Zr": 0.0}, "threshold_shift_V": 0.376, "largest_force_left_eV_per_angstrom": 0.109, "dopants": {"La": {"effective_coordination_number": 5.76, "oxygen_bond_angstrom": 2.46, "share_of_its_oxygens_on_Si": 0.5, "share_of_its_oxygens_on_Hf": 0.75}, "Zr": {"effective_coordination_number": 4.9, "oxygen_bond_angstrom": 2.072, "share_of_its_oxygens_on_Si": 0.7, "share_of_its_oxygens_on_Hf": 0.4}}, "Si_O_Si_bridges": 41, "oxygens_on_one_Si": 14, "O_O_bonds": 0}, "structure_from_the_learned_potentials": {"cell_angstrom": [10.5, 10.5, 28.0], "elements": "O Si O O O Si Si Si Si O O Si O O O O Si O O O O O O Si O Si O O O O O Si O O O O Si O O Si O O Si O Si Si O O O Si Si Si Si O Si Si O Si O O O Si Si O O O O O O O O O O Hf O O O Hf Hf Hf O O O Hf O O O O Hf Hf Hf Hf O Hf Hf O O O O O Hf Hf O O O Hf Hf Hf O O O O O O O Hf O O O O O O O Hf O O Hf Hf Hf O O Hf O O O O Hf O O O O O O Hf O La O O Zr O O O O La Zr", "tags": "10011101111111000001100011010111011110101011100001010001110100000111000122221112212121111111212211222121222122221112111221121212211122112211221211111111111", "positions_angstrom": [[3.685, 1.736, 17.059], [4.524, 10.298, 5.835], [1.972, 4.996, 6.381], [3.183, 0.219, 9.568], [10.373, 3.259, 11.617], [4.748, 6.538, 12.023], [3.104, 3.962, 6.951], [3.766, 7.533, 14.617], [5.565, 9.526, 11.137], [1.038, 8.458, 10.287], [6.953, 10.278, 11.355], [0.428, 0.368, 15.631], [2.442, 1.438, 12.047], [8.617, 5.976, 12.781], [4.598, 0.019, 7.473], [3.506, 0.895, 5.172], [0.924, 6.164, 6.846], [7.426, 4.479, 6.228], [9.435, 8.549, 8.545], [10.308, 8.12, 12.585], [2.344, 7.535, 15.373], [1.912, 10.171, 6.777], [0.801, 6.593, 8.415], [9.848, 1.529, 6.179], [4.527, 0.215, 11.608], [9.963, 6.624, 12.098], [3.828, 8.836, 5.611], [7.328, 2.377, 10.043], [4.62, 3.964, 6.284], [1.379, 3.316, 13.633], [0.68, 5.675, 12.549], [10.483, 7.594, 9.402], [3.237, 8.404, 8.129], [4.356, 5.544, 10.774], [3.722, 6.563, 13.283], [1.954, 0.627, 15.077], [3.453, 1.249, 10.805], [7.57, 10.186, 7.428], [7.157, 3.774, 13.106], [2.565, 8.672, 6.655], [0.196, 0.048, 11.59], [9.697, 3.078, 6.586], [7.379, 5.081, 12.22], [4.29, 9.01, 14.28], [0.886, 9.11, 11.801], [2.15, 1.126, 6.055], [9.974, 0.565, 7.492], [9.91, 5.659, 6.462], [6.497, 2.114, 6.815], [3.482, 4.286, 10.064], [7.138, 0.727, 6.245], [7.899, 1.039, 10.86], [8.919, 4.444, 6.934], [8.658, 4.427, 8.552], [4.135, 9.626, 8.758], [7.373, 3.901, 9.425], [5.431, 9.208, 9.559], [1.091, 4.143, 12.219], [6.092, 4.233, 8.43], [2.246, 9.259, 12.621], [2.488, 2.455, 6.951], [8.942, 10.105, 8.31], [6.124, 3.7, 6.887], [1.508, 7.546, 6.172], [8.492, 1.073, 5.4], [7.303, 4.928, 10.652], [8.802, 0.317, 9.743], [9.678, 6.678, 10.489], [3.309, 4.565, 8.416], [6.03, 0.002, 5.299], [0.724, 1.404, 5.322], [4.021, 2.708, 10.262], [3.64, 2.73, 21.01], [5.39, 3.847, 21.292], [0.144, 5.257, 20.81], [5.384, 5.218, 22.76], [3.213, 7.075, 18.068], [7.12, 0.224, 18.623], [7.233, 5.434, 18.723], [7.143, 1.264, 22.401], [7.141, 0.007, 20.819], [5.405, 1.354, 18.915], [1.889, 10.468, 22.773], [5.39, 2.771, 17.354], [7.138, 7.981, 21.002], [5.354, 9.35, 19.17], [1.741, 9.341, 19.038], [7.108, 9.148, 17.273], [1.936, 8.25, 17.182], [3.594, 0.393, 18.646], [0.05, 5.302, 18.669], [0.032, 1.593, 12.716], [3.629, 5.258, 20.81], [8.848, 2.79, 17.178], [8.894, 3.846, 21.294], [8.887, 5.22, 22.762], [1.855, 1.424, 18.937], [0.294, 7.032, 17.531], [8.896, 10.468, 22.771], [5.391, 10.468, 22.774], [5.388, 9.098, 21.302], [3.781, 5.312, 18.703], [3.638, 0.006, 20.817], [5.562, 6.577, 18.701], [0.143, 2.731, 21.012], [3.634, 6.509, 22.395], [1.891, 3.848, 21.298], [0.246, 0.361, 18.732], [0.142, 0.008, 20.814], [0.137, 7.982, 21.005], [5.394, 2.411, 22.821], [1.883, 7.661, 22.825], [8.98, 9.35, 19.11], [9.967, 0.504, 14.385], [8.923, 1.347, 18.706], [3.642, 1.261, 22.401], [7.176, 4.099, 17.234], [8.916, 4.065, 19.137], [7.599, 6.638, 16.916], [1.893, 2.41, 22.828], [5.389, 7.658, 22.823], [0.164, 1.541, 16.768], [3.685, 9.456, 17.153], [7.136, 6.511, 22.39], [10.45, 4.157, 17.038], [7.133, 5.257, 20.806], [5.277, 8.154, 17.493], [8.889, 9.099, 21.297], [0.143, 1.259, 22.401], [8.866, 6.635, 19.098], [7.036, 1.485, 16.973], [8.919, 7.981, 17.639], [7.145, 2.732, 21.007], [8.884, 7.66, 22.822], [5.27, 1.03, 13.973], [1.898, 4.52, 19.064], [1.887, 9.099, 21.298], [3.636, 7.981, 21.011], [5.428, 4.045, 19.143], [6.105, 5.97, 12.731], [1.887, 5.219, 22.772], [8.892, 2.411, 22.828], [4.949, 7.024, 15.686], [0.137, 6.512, 22.395], [5.71, 3.254, 15.307], [6.592, 5.32, 15.213], [8.555, 2.79, 15.228], [2.168, 4.296, 10.995], [6.956, 2.081, 14.211], [5.194, 8.08, 11.733], [3.919, 4.352, 16.978], [8.462, 1.508, 12.313], [0.208, 9.587, 16.711], [2.014, 3.161, 16.126], [3.462, 0.158, 13.629]]}, "structure_after_r2SCAN": {"cell_angstrom": [10.5, 10.5, 28.0], "elements": "O Si O O O Si Si Si Si O O Si O O O O Si O O O O O O Si O Si O O O O O Si O O O O Si O O Si O O Si O Si Si O O O Si Si Si Si O Si Si O Si O O O Si Si O O O O O O O O O O Hf O O O Hf Hf Hf O O O Hf O O O O Hf Hf Hf Hf O Hf Hf O O O O O Hf Hf O O O Hf Hf Hf O O O O O O O Hf O O O O O O O Hf O O Hf Hf Hf O O Hf O O O O Hf O O O O O O Hf O La O O Zr O O O O La Zr", "tags": "10011101111111000001100011010111011110101011100001010001110100000111000122221112212121111111212211222121222122221112111221121212211122112211221211111111111", "positions_angstrom": [[3.937, 1.869, 16.87], [4.524, 10.298, 5.835], [1.972, 4.996, 6.381], [3.168, 0.207, 9.556], [10.406, 3.296, 11.574], [4.785, 6.553, 11.948], [3.104, 3.962, 6.951], [3.934, 7.649, 14.488], [5.601, 9.552, 11.101], [1.071, 8.449, 10.282], [6.984, 10.292, 11.371], [0.528, 0.477, 15.526], [2.458, 1.464, 12.01], [8.624, 6.04, 12.768], [4.598, 0.019, 7.473], [3.506, 0.895, 5.172], [0.924, 6.164, 6.846], [7.426, 4.479, 6.228], [9.435, 8.549, 8.545], [10.356, 8.156, 12.592], [2.529, 7.746, 15.259], [1.912, 10.171, 6.777], [0.801, 6.593, 8.415], [9.848, 1.529, 6.179], [4.564, 0.255, 11.558], [9.987, 6.671, 12.09], [3.828, 8.836, 5.611], [7.33, 2.41, 10.067], [4.62, 3.964, 6.284], [1.439, 3.349, 13.576], [0.689, 5.705, 12.537], [10.498, 7.608, 9.397], [3.237, 8.404, 8.129], [4.392, 5.538, 10.729], [3.773, 6.614, 13.215], [2.061, 0.701, 15.01], [3.459, 1.259, 10.763], [7.57, 10.186, 7.428], [7.241, 3.795, 12.962], [2.565, 8.672, 6.655], [0.229, 0.057, 11.533], [9.697, 3.078, 6.586], [7.42, 5.129, 12.136], [4.508, 9.092, 14.077], [0.939, 9.133, 11.784], [2.15, 1.126, 6.055], [9.974, 0.565, 7.492], [9.91, 5.659, 6.462], [6.497, 2.114, 6.815], [3.498, 4.295, 10.044], [7.138, 0.727, 6.245], [7.915, 1.062, 10.862], [8.919, 4.444, 6.934], [8.658, 4.427, 8.552], [4.135, 9.626, 8.758], [7.374, 3.916, 9.413], [5.475, 9.277, 9.518], [1.115, 4.184, 12.187], [6.092, 4.233, 8.43], [2.294, 9.313, 12.603], [2.488, 2.455, 6.951], [8.942, 10.105, 8.31], [6.124, 3.7, 6.887], [1.508, 7.546, 6.172], [8.492, 1.073, 5.4], [7.325, 5.017, 10.574], [8.792, 0.337, 9.731], [9.686, 6.712, 10.492], [3.309, 4.565, 8.416], [6.03, 0.002, 5.299], [0.724, 1.404, 5.322], [4.025, 2.716, 10.23], [3.859, 2.955, 20.843], [5.609, 4.072, 21.124], [0.362, 5.482, 20.642], [5.602, 5.442, 22.593], [3.41, 7.265, 17.927], [7.324, 0.414, 18.451], [7.453, 5.648, 18.563], [7.362, 1.488, 22.234], [7.359, 0.232, 20.652], [5.624, 1.552, 18.759], [2.108, 10.692, 22.606], [5.587, 2.969, 17.207], [7.356, 8.206, 20.834], [5.56, 9.545, 18.994], [1.974, 9.568, 18.886], [7.322, 9.329, 17.116], [2.143, 8.441, 17.063], [3.809, 0.568, 18.47], [0.267, 5.489, 18.507], [0.124, 1.621, 12.638], [3.847, 5.482, 20.642], [9.042, 2.992, 17.011], [9.112, 4.07, 21.127], [9.106, 5.445, 22.594], [2.052, 1.63, 18.674], [0.524, 7.205, 17.402], [9.114, 10.693, 22.604], [5.609, 10.693, 22.607], [5.606, 9.323, 21.134], [3.989, 5.505, 18.543], [3.856, 0.231, 20.65], [5.772, 6.766, 18.502], [0.361, 2.955, 20.845], [3.852, 6.734, 22.228], [2.109, 4.073, 21.13], [0.424, 0.567, 18.578], [0.361, 0.233, 20.646], [0.355, 8.207, 20.838], [5.613, 2.635, 22.653], [2.101, 7.886, 22.657], [9.187, 9.561, 18.954], [10.031, 0.553, 14.312], [9.097, 1.562, 18.561], [3.86, 1.486, 22.234], [7.376, 4.278, 17.102], [9.127, 4.278, 18.976], [7.845, 6.824, 16.742], [2.112, 2.635, 22.661], [5.607, 7.883, 22.656], [0.28, 1.689, 16.611], [3.906, 9.635, 16.974], [7.354, 6.736, 22.223], [10.669, 4.315, 16.897], [7.352, 5.481, 20.638], [5.497, 8.342, 17.31], [9.107, 9.323, 21.13], [0.361, 1.484, 22.234], [9.076, 6.85, 18.947], [7.231, 1.646, 16.764], [9.154, 8.18, 17.483], [7.363, 2.956, 20.84], [9.102, 7.885, 22.654], [5.327, 1.189, 13.912], [2.108, 4.712, 18.919], [2.105, 9.323, 21.131], [3.854, 8.206, 20.843], [5.641, 4.254, 18.991], [6.139, 5.997, 12.66], [2.106, 5.443, 22.604], [9.11, 2.636, 22.66], [5.131, 7.154, 15.545], [0.355, 6.737, 22.227], [5.895, 3.44, 15.189], [6.878, 5.483, 15.063], [8.727, 3.025, 15.068], [2.187, 4.341, 10.97], [7.087, 2.169, 14.164], [5.229, 8.082, 11.627], [4.093, 4.5, 16.848], [8.516, 1.521, 12.298], [0.337, 9.726, 16.627], [2.207, 3.248, 16.031], [3.574, 0.237, 13.576]]}, "run_times": ["melt and quench of 2 cells with the learned potential PET-MAD, 64 runs (155 atoms): 3,767 to 5,596 s each on 4 vCPUs (AMD EPYC, Intel Xeon).", "r²SCAN relaxation, 128 runs (155 atoms): 109 to 782 s each on 16 vCPUs (AMD EPYC, Intel Xeon).", "HSE06 single point, 3 runs (155 atoms): 532 to 714 s each on 16 vCPUs (AMD EPYC, Intel Xeon)."]}